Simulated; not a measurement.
{"formula": "KHF2", "space_group": "I4/mcm", "property": "the electronic and static permittivities, Born charges and optical vibrations at Γ", "method": {"name": "the dielectric response, starting from the crystal as relaxed in PBE0", "program": "our DFT code", "run_in": "PBE0", "as_run": ["Our DFT code calculated the response to a field and the vibrations at Γ by perturbation theory in PBE0, for the relaxed crystal."], "by_quantity": ["birefringence: PBE0, of the electrons alone, at long wavelengths; in size", "refractive index: PBE0, of the electrons alone, at long wavelengths"], "in_general": "Perturbation theory gives the electronic permittivity and, except in most magnets, the Born charges. Where it can't take the ground state's functional, another stands in. Harmonic vibrations give the ions' part. Against measurements, r²SCAN's electronic permittivity was typically 5% off (HSE06's 2%), at worst 31% high or 66% low, and the top frequency 3%. Across 120 crystals, r²SCAN's static permittivity was typically 4% off below 20, and 21% above. Our DFT code gives the electrons' response and force constants. A repeat uses VASP. Our own scripts take slopes where runs give only forces or Berry phases, impose symmetry and sum rules, find the modes, and apply Gonze and Lee's formulas."}, "notes": ["Our DFT code calculated the response to a field and the vibrations at Γ by perturbation theory in PBE0, for the relaxed crystal."], "structure": {"cell": {"a": 5.688, "c": 6.847}, "sites": [["K", "4a", 0, 0, 0.25], ["H", "4d", 0, 0.5, 0], ["F", "8h", 0.1409, 0.6409, 0]], "relaxed_in": "PBE0", "starting_structure": "a measured one from the Crystallography Open Database"}, "values": {"electronic_permittivity": 1.81, "static_permittivity": 7.1, "refractive_index": 1.344, "birefringence": 0.024, "lowest_optical_vibration_at_Γ_in_cm⁻¹": 104, "highest_vibration_at_Γ_without_the_longitudinal_shift_in_cm⁻¹": 1368, "highest_vibration_at_Γ_with_the_longitudinal_shift_in_cm⁻¹": 1697}, "notes_on_the_results": {"notes": ["Electronic permittivity ε∞, with the ions held: 1.83 in the plane of a and b and 1.76 along c, with a mean of 1.81. Well below the gap and above the vibrations, the mean gives a refractive index of 1.344, and the birefringence is 0.024, with the lower index for a field along c.", "Born charges in e, as means over directions: K +1.16, H +0.93 (principal values +0.33, +0.39 and +2.07), F −1.04 (principal values −1.53, −0.83 and −0.76).", "Static permittivity, with the ions free and the cell held: 7.93 in the plane of a and b and 5.30 along c, with a mean of 7.05. Of the 5.25 that the ions add to the mean, 2.94 comes from the vibration at 127 cm⁻¹ (kinetic energy 58% F and 41% K) and 1.15 from that at 138 cm⁻¹ (50% K and 49% F). The polar vibrations' mean frequency, weighted by what each adds and taken over inverse squares, is 143 cm⁻¹.", "Optical vibrations at Γ, without the longitudinal shift, in cm⁻¹: 104, 105 (×2), 127* (×2), 131 (×2), 133, 138*, 149, 166* (×2), 185, 651, 659, 1249* (×2), 1278*, 1326, 1368* (×2). Those marked * are infrared-active. The lowest one's kinetic energy is 97% F, and the highest one's 98% H. With the field that a long polar wave brings, the highest frequency in any direction is 1697 cm⁻¹."]}, "run_times": {"this_calculation": ["Our DFT code, PBE0 DFPT Γ-point phonons with their ground state (8 atoms, 5×5×5 k-mesh): 3.5 min on 16 vCPUs (AMD EPYC).", "Our DFT code, PBE0 single point (8 atoms, 3×3×3 k-mesh): 6 s on 16 vCPUs (AMD EPYC).", "Our DFT code, PBE0 DFPT permittivity and Born charges with their ground state (8 atoms, 3×3×3 k-mesh): 23 s on 16 vCPUs (AMD EPYC).", "Together these used 63 vCPU-minutes."]}}